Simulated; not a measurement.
{"film": "amorphous In–Ga–Zn oxide (In:Ga:Zn = 5:1:6)", "defect": "two H in an oxygen vacancy", "series": "Pairs of H in oxygen vacancies in amorphous In–Ga–Zn oxide (In:Ga:Zn = 5:1:6), from site to site", "method": "Plane-wave PAW DFT in our DFT code, at the one k-point (¼, ¼, ¼) and at the film's own fixed lattice. r²SCAN found the structures, with the middle of a smooth cutoff at 330 eV in the searches and then at 540 eV. HSE06, DD-PBE0 and HISS are single points at those structures, at 510 eV. DD-PBE0 has 1/ε∞ = 0.256 of exact exchange, by the film's calculated ε∞, and HISS is a double range-separated hybrid. An even number of electrons was relaxed without spin, and then tested for a lower magnetic state in r²SCAN, but in the hybrids only at saddles with a narrow gap. \"HSE06, relaxed\" is no single point, but has each structure converged again in HSE06. At each charge DFT relaxed starting structures about the site, and for a full shell that stayed there a learned potential proposed more. The lowest form at the site was taken, which needn't be the lowest in the cell. Where hops were searched, it then settled, step by step, into any lower minimum that it reaches with its electrons kept, either over less than 0.2 eV or, if that minimum is no hop away, by a way no higher than its lowest hop. Values are for the settled form unless they say otherwise. At charge 0 only forms with both H on metals were searched, and others may lie lower. At +2, which was searched less widely, the pair is H₂, or one H on metal with a hydroxyl near it. A formation energy has the Fermi level at the conduction edge, counts O from ½O₂ and H from ½H₂ at rest, and has Kumagai and Oba's correction for a charge's images. A level (q/q′) is the Fermi level at which those charges tie. Levels are counted from the same method's conduction edge in the perfect cell, with its atoms at rest, so a negative one is in the gap and a positive one in the band. That edge is at Γ, from a 2×2×2 mesh. Electrons that spread over more than a quarter of the atoms are the band's, and give no value. Atoms' shares and charges, lengths and harmonic wavenumbers are r²SCAN's. A free energy adds the ideal gas and three modes for each atom that comes or goes, and no other change in the film's vibrations or edges. To see whether the glass itself had relaxed, each full shell's form was undone, with any missing O put back in the best of up to 25 holes. A form one hop away wasn't, and may include such a gain. It's the end of one of the lowest few hops, and others may end lower. In, Ga and Zn count as bonded to O within 2.65, 2.35 and 2.5 Å, and to H within 2.45, 2.2 and 2.25. A bond to O is broken or made if it passes that by 0.15 Å on both sides. Coordinates are in Å from the O, the vacant site, the H or the middle of two H.", "film's_making": "The film is modelled by 7 cubic, periodic and stoichiometric cells of 162 atoms, with no surface and no hydrogen of their own. A learned potential cooled each from a melt, at 10 K/ps from 1,900 to 700 K, at no pressure. 1 more of this film's cells was dropped for beginning to crystallise. r²SCAN relaxed the cells to zero pressure, though a cube keeps a shear stress of about 1 GPa, and aged them: it put a vacancy (neutral, and +2) or a proton at each O, or a hydride beside each metal atom, relaxed, undid that and relaxed again, and kept any form that was over 0.04 eV lower with no O–O or metal–metal bond. A wider search can still find lower ones. A sputtered or ALD film isn't made so, and its structure may differ.", "known_errors": "At 34 sites r²SCAN's search was repeated with twice the effort and another seed. Of their 60 forms, 49 kept their energy within 0.05 eV. Seven came out lower, by up to 0.4 eV (about 30% of r²SCAN's gap), and four higher, by up to 0.75. Forms in five compositions were relaxed again in cells eight times as large, in r²SCAN at the lower cutoff and with no new search. Some bare vacancies then gave their electrons to the band, and fell by 0.4 to 1.5 eV (30% of r²SCAN's gap or more), so the small cell can hold forms that a film wouldn't. They were all three neutral ones whose filled level lay within 0.3 eV of the conduction edge, three of 13 from there to 0.7, and seven of nine at +1 within 0.6, but none of 13 deeper forms. With electrons kept at the defect, 39 levels moved by 0.05 eV (root mean square; 4% of that gap), and 81 formation energies by 0.06, but 20 others, in which more than five atoms move over 0.5 Å, by 0.18 (15%). At the same structures, 16 r²SCAN levels differed in VASP by 0.04 eV, and 40 formation energies by 0.07 (root mean squares; 3 and 5% of the gap). From each method's conduction edge, 29 levels lay on average 0.57 eV higher in r²SCAN than in the RPA with G₀W₀'s edge, and 0.40 higher in HSE06 (19 and 14% of G₀W₀'s gap). DD-PBE0's and HISS's differed from the RPA's by 2 and 5% of it (root mean squares), though their gaps are 17% wider.", "lab_check": "We found no measured thermodynamic level or formation energy of this defect in an amorphous film, so those and their trends with composition are unchecked. HSE06's gap of amorphous InGaZnO₄ is 21% under measured ones, and DD-PBE0's and HISS's are 8 to 9% over.", "cell": {"atoms": "In30 Ga6 Zn36 O90", "side_Å": 12.75, "film's_density_g/cm³": 6.14}, "site": "cell 6, site 130 (InZn2), an O that was chosen at random, apart from its cell's others", "that_O_in_the_perfect_film": {"its_metals_(and_how_many_O_each_has)": "Zn at 1.90 Å (4 O), Zn at 1.93 Å (4 O), In at 2.09 Å (5 O)", "Bader_charge_e": -1.28, "electron's_potential_energy_over_the_mean_at_O_eV": 0.24}, "cell's_gap_eV": {"r²SCAN": 1.11, "HSE06": 2.22, "DD-PBE0": 2.97, "HISS": 3.1, "HSE06, relaxed": 2.29}, "calculated_static_permittivity_in_the_correction": 13.6, "charges": [{"charge": "+2", "starting_structures": "31, of which 2 went to another place or bonding", "hydrogen_is": "one H on metal and a hydroxyl", "hydrogen": [{"nearest_O_Å": 2.638, "its_metals": "Zn at 1.66 Å (3 O), Zn at 1.74 Å (3 O)", "other_H_Å": 2.665, "Bader_charge_e": -0.47}, {"nearest_O_Å": 0.973, "next_O_Å": 2.23, "between_those_O_Å": 3.19, "nearest_O's_metals": "In at 2.17 Å (5 O), Zn at 2.25 Å (5 O), In at 2.37 Å (5 O)", "other_H_Å": 2.665, "Bader_charge_e": 0.57}], "from_the_chosen_site_Å": 0.95, "film's_change": {"furthest_move": "O by 1.12 Å", "move_over_0.5_Å": "4 O and 1 Zn", "bonds_broken": "1 In–O and 1 Zn–O", "bonds_made": "4 In–O and 2 Zn–O"}, "atoms_within_3.5_Å_xyz": "H -1.27 -0.03 -0.41; H 1.27 0.03 0.41; Zn -0.88 1.49 0.15; O 1.75 -0.36 -0.34; O 0.09 1.29 1.83; In 0.43 -1.75 -1.36; O 0.61 2.26 -0.88; Zn 1.46 0.98 -2.14; Zn -2.66 -1.02 -0.77; Zn -0.45 -2.33 1.87; O 0.20 -3.09 0.20; O 0.88 -0.66 -3.04; O -1.64 -2.16 -1.92", "H's_wavenumbers_cm⁻¹": [3604, 1642, 981, 751, 671, 470], "formation_energy_eV": {"r²SCAN": 1.34, "HSE06": 1.44, "DD-PBE0": 2.09, "HISS": 2.32, "HSE06, relaxed": 1.54}, "of_which_the_images'_correction_in_r²SCAN_eV": 0.26, "to_add_for_a_free_energy_eV": {"for its O, against 0.2 bar of O₂": {"100 °C": -0.38}, "for its H, against 0.05 bar of H₂": {"100 °C": 0.73}, "note": "Those two gases can't be in equilibrium together. In H₂, water sets a far lower potential for O, which wasn't calculated."}}, {"charge": "+1", "starting_structures": "2, of which 1 trapped their charge elsewhere in the film and 1 gave electrons to the conduction band", "no_form": "r²SCAN found none here, and the hybrids weren't tried."}, {"charge": "0", "starting_structures": "39", "hydrogen_is": "two H on metals", "hydrogen": [{"nearest_O_Å": 2.606, "its_metals": "In at 1.77 Å (4 O)", "other_H_Å": 2.609, "Bader_charge_e": -0.41}, {"nearest_O_Å": 2.713, "its_metals": "Zn at 1.61 Å (3 O), Zn at 1.76 Å (3 O)", "other_H_Å": 2.609, "Bader_charge_e": -0.48}], "from_the_chosen_site_Å": 0.7, "film's_change": {"furthest_move": "O by 1.06 Å", "move_over_0.5_Å": "2 O and 2 Zn", "bonds_broken": "1 In–O and 2 Zn–O", "bonds_made": "3 In–O and 2 Zn–O"}, "H's_wavenumbers_cm⁻¹": [1800, 1614, 785, 596, 461, 439], "formation_energy_eV": {"r²SCAN": 3.61, "HSE06": 3.47, "DD-PBE0": 3.46, "HISS": 3.64, "HSE06, relaxed": 3.46}, "to_add_for_a_free_energy_eV": {"for its O, against 0.2 bar of O₂": {"100 °C": -0.38}, "for its H, against 0.05 bar of H₂": {"100 °C": 0.57}, "note": "Those two gases can't be in equilibrium together. In H₂, water sets a far lower potential for O, which wasn't calculated."}}], "level_(+2/0)_from_the_conduction_edge_eV": {"r²SCAN": 1.14, "HSE06": 1.01, "DD-PBE0": 0.68, "HISS": 0.66, "HSE06, relaxed": 0.96}, "stable_charge_at_the_conduction_edge,_before_any_hop": {"r²SCAN": "+2", "HSE06": "+2", "DD-PBE0": "+2", "HISS": "+2", "HSE06, relaxed": "+2"}, "those_methods_agree_on_it": true, "formation_energy_of_this_site's_vacancy_with_no_H,_before_any_settling_elsewhere,_by_charge_eV": {"+2": {"r²SCAN": 2.63, "HSE06": 2.79, "DD-PBE0": 3.46, "HISS": 3.8, "HSE06, relaxed": 2.9}, "0": {"r²SCAN": 3.31, "HSE06": 3.12, "DD-PBE0": 3.14, "HISS": 3.52, "HSE06, relaxed": 3.13}}, "energy_of_filling_it_from_H₂,_for_each_H,_with_electrons_at_the_conduction_edge_eV": {"from charge 0 to 0": {"r²SCAN": 0.15, "HSE06": 0.17, "DD-PBE0": 0.16, "HISS": 0.06, "HSE06, relaxed": 0.17}, "from charge +2 to 0": {"r²SCAN": 0.49, "HSE06": 0.34, "DD-PBE0": 0.0, "HISS": -0.08, "HSE06, relaxed": 0.28}}, "repeats": [{"method": "Exact exchange with RPA correlation in our DFT code, on r²SCAN's orbitals, with a screening cutoff of 200 eV and at the same k-point and structures. The program warns of so coarse a mesh, but in one InGaZnO₄ cell a 2×2×2 one moved a level and two barriers by under 0.01 eV (about 1% of a barrier). The gap and the edge are G₀W₀'s, on r²SCAN, with a 2×2×2 mesh and a screening cutoff of 100 eV, and the images' correction is r²SCAN's.", "cell's_gap_eV": 2.62, "level_(+2/0)_from_the_conduction_edge_eV": 0.59}], "notes": ["At charge 0, the film doesn't go back once the defect is undone, but in r²SCAN stays 0.14 eV over where it began."], "note_on_the_runs": "A run of rough relaxations has up to four, with the time of all and the steps of the longest.", "run_times": ["rough r²SCAN relaxations of a search, in our DFT code, 36 runs (162 to 163 atoms): 48 to 700 s each on 8 vCPUs (AMD EPYC, Intel Xeon).", "relaxations with a learned potential, and not DFT, 2 runs (163 atoms): 5 to 6 s each on one shared H100.", "r²SCAN relaxation and single point, in our DFT code, 4 runs (162 to 163 atoms): 140 to 226 s each on 8 vCPUs (AMD EPYC).", "single points in HSE06, DD-PBE0, HISS, with the search for lower states, in our DFT code, 3 runs (162 to 163 atoms): 36 to 60 s each on one H200.", "HSE06 relaxation and single point, in our DFT code, 3 runs (162 to 163 atoms): 20 to 27 s each on one H200.", "r²SCAN force constants by finite differences, in our DFT code, 3 runs (162 to 163 atoms): 194 to 508 s each on 8 vCPUs (AMD EPYC).", "the molecule O₂ in each method, in our DFT code (2 atoms): 66 s on one H200.", "the molecule H₂ in each method, in our DFT code (2 atoms): 73 s on one H200.", "single point with r²SCAN, then GW, in our DFT code (162 atoms): 40 s on one H200.", "single point with r²SCAN, then the RPA, in our DFT code, 2 runs (163 atoms): 79 to 80 s each on one H200.", "single points in r²SCAN, HSE06, DD-PBE0, HISS, with the search for lower states, in our DFT code (162 atoms): 116 s on one H200.", "single points in HSE06, with the search for lower states, in our DFT code (162 atoms): 39 s on one H200."]}